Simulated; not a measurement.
{"formula": "ScPd14In", "space_group": "P4/mmm", "property": "orbital make-up of the electronic states", "method": {"name": "r²SCAN, with Löwdin's projections of the states", "program": "our DFT code", "known_error": "In our tests on 61 crystals, our DFT code and VASP agreed within 0.05 eV on a centre and 1 point on a share nine times in ten, but another choice of orbitals often changes a share by 10 to 60% of itself, and typically moves a centre by 0.1 eV, or by 0.3 for an early metal's d and 0.7 for a metal's p."}, "notes": ["Our DFT code projects the states on free atoms' orbitals, made orthogonal by Löwdin's method, and our own script averages over energy, so counts and shares are approximate.", "A shell's centre is the mean energy of the middle 80% of its filled states, over all its element's atoms, and its marks are the means around their 10% and 90% points. Its count includes its share of the bonds, so a formally empty shell has one too.", "Energies are from the Fermi level, and states are counted down to −12 eV, or −17 for Sc 3d, In 5s and In 5p. A shell may have gaps between its marks, so its centre is a mean and needn't be a level. Weight in a distant band can pull a mark far out, and the centre too.", "Densities of states are of both spins, and are converged to about 5%, except beside narrow peaks and in dips. Those at the Fermi level are averaged over about 0.1 eV, so beside a steep edge they take in its tail.", "The rest of the states lies in shells that aren't named, such as most elements' outer s, or in no orbital, as between the atoms. Most metals' empty p shells aren't projected on, so their neighbours' counts and shares take in part of that weight.", "The d shell of Sc is wide enough to take in part of the neighbours' states, so its weight in the filled states and at the Fermi level can be too high.", "These states are calculated without spin–orbit coupling, which would split In 5p."], "structure": {"cell": {"a": 5.588, "c": 7.877}, "sites": [["Sc", "1a", 0, 0, 0], ["Pd", "1b", 0, 0, 0.5], ["Pd", "1d", 0.5, 0.5, 0.5], ["Pd", "2e", 0, 0.5, 0.5], ["Pd", "2f", 0, 0.5, 0], ["Pd", "8r", 0.2486, 0.2486, 0.251], ["In", "1c", 0.5, 0.5, 0]], "relaxed_in": "r²SCAN", "starting_structure": "a calculated one from the Alexandria database"}, "values": {"filled_shells": {"Sc 3d": {"electrons_per_atom": 1.6, "centre_eV": -2.77, "lower_mark_eV": -4.6, "upper_mark_eV": -0.8}, "Pd 4d": {"electrons_per_atom": 9.3, "centre_eV": -2.52, "lower_mark_eV": -4.4, "upper_mark_eV": -0.6}, "In 5s": {"electrons_per_atom": 1.1, "centre_eV": -6.53, "lower_mark_eV": -7.7, "upper_mark_eV": -1.8}, "In 5p": {"electrons_per_atom": 2.0, "centre_eV": -3.77, "lower_mark_eV": -5.3, "upper_mark_eV": -1.3}}, "states_at_the_fermi_level_per_eV_per_atom": 0.96, "mean_states_per_eV_per_atom_in_ranges_from_the_fermi_level": {"−1.5 to 0 eV": 1.63, "−0.3 to 0 eV": 1.43, "0 to 0.3 eV": 0.66, "0 to 1.5 eV": 0.38}, "shares_at_the_fermi_level_percent": {"Pd 4d": 89, "In 5p": 1, "Sc 3d": 1, "In 5s": 1, "the rest": 8}, "states_at_the_fermi_level_per_eV_per_atom_of_its_element": {"Sc 3d": 0.15, "Pd 4d": 0.98, "In 5s": 0.086, "In 5p": 0.2}}, "ground_state": {"method": "r²SCAN", "program": "our DFT code", "energy_above_hull_meV_per_atom": 19, "magnetic_order": "none"}, "notes_on_the_results": {"notes": ["Within 1.5 eV of the Fermi level the density of states, per eV and atom and averaged over about 0.1 eV, is highest (2.18) at −1.45 eV. Within 1.5 eV of the Fermi level it is lowest (0.25) at the upper end of that range."]}, "run_times": {"this_property": ["Our DFT code, r²SCAN single point with density of states (16 atoms, 245 k-points, 1,296-point k-mesh for the density of states): 44 s on 16 vCPUs (Intel Xeon)."]}}